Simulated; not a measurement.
{"formula": "Zr5Co2Ir", "space_group": "I4/mcm", "property": "Bader charges", "method": {"name": "r²SCAN, with Bader's analysis of the density", "program": "our DFT code", "known_error": "In our tests on over 100 crystals, our DFT code's and VASP's mean charges of an element differed by 0.01 e in the median, and by about 0.3 e at most, in perchlorates, where our DFT code's match a calculation with all the electrons."}, "notes": ["Sites are numbered by element in the order of the structure's list, and are given only where an element's atoms differ by 0.05 e or more.", "A Bader charge is not an oxidation state: in a salt it's usually smaller, and in an alloy it also counts how the atoms share the space.", "Our own script averages the atoms' charges, and gives any maximum of the density on a bond between two like atoms of a non-metal or metalloid to those atoms.", "Electrons between the atoms, as in an electride, count as an atom's unless the density has a maximum there.", "The values leave out spin–orbit coupling.", "The remaining notes are on the crystal's structure and ground state.", "r²SCAN puts the magnetic metals Cr, Fe and Co too low in energy beside many of their compounds, so one that has been made can seem unstable, most of all where that element is among its competing phases."], "values": {"mean_charges_e": {"Zr": 1.26, "Co": -1.71, "Ir": -2.91}, "charges_of_unlike_sites_e": {"Zr1": 1.14, "Zr2": 1.3}, "mean_basin_volumes_Å3": {"Zr": 15.7, "Co": 19.2, "Ir": 30.6}}, "structure": {"cell": {"a": 6.596, "c": 13.544}, "sites": [["Zr", "4c", 0, 0, 0], ["Zr", "16l", 0.1697, 0.6697, 0.1453], ["Co", "8h", 0.3705, 0.8705, 0], ["Ir", "4a", 0, 0, 0.25]], "relaxed_in": "r²SCAN", "starting_structure": "a calculated one from the Alexandria database"}, "ground_state": {"method": "r²SCAN", "program": "our DFT code", "energy_above_hull_meV_per_atom": 66, "magnetic_order": "none"}, "run_times": {"this_property": ["Our DFT code, r²SCAN single point with Bader charges (16 atoms, 392 k-points): 23 s on 16 vCPUs (AMD EPYC)."]}}